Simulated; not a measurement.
{"formula": "Ba3Ir(CN)3", "space_group": "P6_3/m", "property": "point defect", "of": {"defect": "interstitial H"}, "method": {"name": "r²SCAN supercell at one k-point, searched from several starting structures in PBEsol, relaxed in VASP, given its energies by single points in our DFT code, corrected for its size, and set against HSE06's band edges", "program": "VASP 6.6.1 for the supercells' structures, with our DFT code for their energies, our DFT code for the band edges and the permittivity, and pydefect 0.10.1 for the correction", "known_error": "Hydrogen's levels were 0.07 eV from measured ones on average in eight semiconductors; formation energies were 0.5 eV off for Schottky and Frenkel pairs, nearly all in halides, and a like calculation of neutral oxygen vacancies was 0.8 eV off. All those tests but the oxygen vacancies' had VASP's energies for the supercells, and not our DFT code's. The cells weren't relaxed again in our DFT code, which would usually change the energies only slightly."}, "notes": ["Charges from +1 to −1 were calculated, in a supercell of 60 atoms whose images lie 10.9 Å apart. There, at one mean-value k-point, away from Γ, VASP relaxed twelve defect structures with PBEsol, and then, with r²SCAN, the best at each charge that the defect held. A relaxation stops, often at its first step in the second functional, once it is predicted to gain under 4 meV more in the first or 8 meV in the second, and that gain is counted. One that runs out of steps may have up to 50 meV left. The size correction (after Kumagai and Oba) uses a static permittivity of 11.6 to 14.3 by axis.", "H₂ is taken as no richer than at 1000 K and 1 bar, and all else is at 0 K.", "Only its likeliest places were calculated, so a lower one may have been missed. Only the nearest neighbours are listed, so longer bonds may be left out."], "structure": {"cell": {"a": 9.267, "c": 5.793}, "sites": [["Ba", "6h", 0.3757, 0.0715, 0.25], ["Ir", "2c", "1/3", "2/3", 0.25], ["C", "6h", 0.1477, 0.6994, 0.25], ["N", "6h", 0.0303, 0.7262, 0.25]], "relaxed_in": "r²SCAN", "starting_structure": "a calculated one from the Materials Project"}, "values": {"host_band_gap_eV": 1.14, "stable_charges": [1, -1], "transition_levels": [{"charges": "+1/-1", "above_valence_band_eV": 0.66, "below_conduction_band_eV": 0.47}], "formation_energy_with_fermi_level_at_valence_band_top_eV": {"+1": 0.05, "-1": 1.37}, "formation_energy_with_fermi_level_in_mid_gap_eV": 0.61, "growth_for_these_energies": {"favours_the_defect": "most", "chemical_potentials_from_elements_at_0_K_eV": {"H": -0.71}, "in_equilibrium_with": ["H₂ gas at 1000 K and 1 bar"]}}, "ground_state": {"method": "r²SCAN", "program": "our DFT code", "energy_above_hull_meV_per_atom": 0, "magnetic_order": "none"}, "notes_on_the_results": {"notes": ["Aligned by the mean electrostatic potential, HSE06's valence-band top lies 0.20 eV below r²SCAN's, and its conduction-band bottom 0.24 eV above r²SCAN's, whose gap is 0.69 eV with the supercell's settings. These values leave out spin–orbit coupling, which hardly changes the ground state's gap. Unless it is said below, a deep level stays put while those edges move, so its depth changes by that edge's shift.", "The formation energies and levels are from single points in our DFT code with r²SCAN, at the same k-point, on the structures that VASP relaxed: the perfect cell's and the defect's at charges of +1 and −1. The elements' energies are our DFT code's too, as the chemical potentials are. The structures, the spins and the orbitals that decide which states count are VASP's. So are r²SCAN's own gap and band edges above.", "The level (+1/−1) takes more than one electron at once (negative U), and there the charge 0 lies 0.43 eV higher by a hydrogen-like estimate.", "At a charge of +1, it has 1 Ir at 1.69 Å. At a charge of −1, it has 3 Ba at 2.78 Å and 3 N at 3.00 Å.", "The remaining notes are on the crystal's structure and ground state.", "At its size, the gap in r²SCAN is typically 20 to 40% too narrow, by our tests, and can be under half the real one."]}, "run_times": {"this_property": ["Our DFT code, r²SCAN single point, 4 runs: from 18 s (20 atoms, 36 k-points) to 59 s (61 atoms, 1 k-point, charged cell) on 4 vCPUs, summing to 3.1 min.", "Our DFT code, HSE06 single point with band energies (20 atoms, 45 k-points, bands at 2 k-points): 2.6 min on 16 vCPUs (AMD EPYC).", "Our DFT code, HSE06 single point (20 atoms, 45 k-points): 1.8 min on 16 vCPUs (AMD EPYC).", "Our DFT code, r²SCAN single point with band energies (20 atoms, 80 k-points, bands at 4 k-points): 19 s on 4 vCPUs (AMD EPYC).", "Our DFT code, r²SCAN DFPT Γ-point phonons, permittivity and Born charges with their ground state (20 atoms, 96 k-points, further k-points of its own for the field's response): 99 s on 16 vCPUs (AMD EPYC).", "pydefect, finite-size charge corrections, 19 runs: 2 to 5 s each on 4 vCPUs, summing to 47 s.", "Its runs, timed or not, include those on the perfect crystal, and any on an element, but not those behind its hull of competing phases."]}}